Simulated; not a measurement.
{"formula": "Pt5AlP", "space_group": "P4/mmm", "property": "surface energy and work function", "of": {"face": "(1 0 1)", "termination": "half a plane of Pt, with Pt at 0.72 Å and Pt at 0.98 Å beneath it as cut"}, "method": {"name": "r²SCAN on a slab", "program": "dft", "known_error": "In our r²SCAN tests, work functions were 0.2 eV too low on average and up to 0.7 (37 faces of 16 crystals), and five elements' mean surface energies within 21% of measurement; compounds' are untested."}, "notes": ["The surface stress is rough: in our test on one face of a metal, it went from 0.8 to 1.9 N/m with the mesh and the thickness.", "The cut leaves half of one plane on each side, and a face that ends in a whole plane can have very different values.", "The cut breaks 29.2 Pt–Pt (2.77 to 2.90 Å), 13.0 Pt–Al (2.77 Å) and 6.5 Pt–P (2.44 Å) bonds per nm², for the two new faces together.", "The slab is bare and stoichiometric. A learned potential (PET-OMat) chose its cut and starting positions, from which r²SCAN relaxed it. A reconstruction may have been missed, and no other thickness was tried.", "The values leave out spin–orbit coupling."], "values": {"surface_energy_J_per_m2": 1.82, "work_function_eV": 4.96, "tensile_surface_stress_averaged_over_directions_N_per_m": 1.4, "outer_atoms_move_out_from_slab_middle_A": {"Pt": -0.21}}, "structure": {"cell": {"a": 3.915, "c": 6.829}, "sites": [["Pt", "1a", 0, 0, 0], ["Pt", "4i", 0, 0.5, 0.2874], ["Al", "1c", 0.5, 0.5, 0], ["P", "1b", 0, 0, 0.5]], "relaxed_in": "r²SCAN", "starting_structure": "a calculated one from the Materials Project", "slab": {"atoms": 56, "thickness_A": 13.6, "surface_cell": {"a": 7.83, "b": 7.87, "gamma": 90.0}}}, "ground_state": {"method": "r²SCAN", "program": "dft", "energy_above_hull_meV_per_atom": 0, "magnetic_order": "none"}, "notes_on_the_results": {"notes": ["Another cut of this face gives 1.88 J/m², as the mean of its two sides."]}, "run_times": {"this_property": ["The learned potential PET-OMat, first guess at the structure, which DFT may not use (7 atoms): 9 s on 4 vCPUs (AMD EPYC).", "The learned potential PET-OMat, screening and relaxations of candidate slabs, 3 runs (at most 112 atoms): from 55 s (1 face) to 4.3 min (13 faces) on 16 vCPUs (AMD EPYC), summing to 6.2 min.", "r²SCAN relaxation in a fixed cell, 5 runs (cell with vacuum): from 21 s (28 atoms, 49 k-points, 5 steps) to 86 s (56 atoms, 30 k-points, 5 steps) on 16 vCPUs (AMD EPYC), summing to 5.0 min.", "r²SCAN single point, 8 runs: from 14 s (14 atoms, 10×10×10 k-mesh) to 1.7 min (56 atoms, 56 k-points, cell with vacuum) on 16 vCPUs (AMD EPYC), summing to 5.9 min.", "r²SCAN single point, 2 runs (7 atoms): 33 s (1,904 k-points) and 51 s (1,960 k-points) on 4 vCPUs (AMD EPYC).", "Together these used 4.7 vCPU-hours.", "These runs were for 5 cuts of its faces together."]}}